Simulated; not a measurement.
{"formula": "Mg(OH)2", "space_group": "P-3m1", "property": "vacancy", "of": {"defect": "H vacancy", "charge": 0}, "method": {"name": "r²SCAN+rVV10 supercell, relaxed in a fixed cell", "program": "dft", "known_error": "In 25 pure metals the vacancy's energy was 0.3 eV from the measured one on average and up to 1.1 eV off, and five vacancies other than O's in compounds with a gap were 0.2 to 1.1 eV too low; no alloy or metallic compound was checked, and of magnetic compounds only two oxides, whose O vacancies were 0.3 and 0.9 eV too high."}, "notes": ["It is in a supercell of 120 atoms that repeats every 10.9 Å.", "In the compound the chemical potential of H is at most its element's, and wherever it is lower, the vacancy costs less by as much.", "Only the neutral defect was calculated, though in a crystal with a gap a charged one may cost less.", "The remaining notes are on the crystal's structure and ground state.", "The gap in r²SCAN+rVV10 is typically 20 to 30% too narrow, by our tests."], "caution": "The crystal's structure or ground state is in some doubt; see the notes after the results.", "values": {"formation_energy_with_its_atom_put_in_its_element_eV": 2.95, "the_same_with_no_atom_moved_eV": 3.12, "element_as": "H₂ molecules", "change_of_net_moment_muB": 1.0}, "structure": {"cell": {"a": 3.134, "c": 4.612}, "sites": [["Mg", "1a", 0, 0, 0], ["O", "2d", "1/3", "2/3", 0.2249], ["H", "2d", "1/3", "2/3", 0.4333]], "relaxed_in": "r²SCAN+rVV10", "starting_structure": "a measured one from the Crystallography Open Database"}, "ground_state": {"method": "r²SCAN+rVV10", "program": "dft", "energy_above_hull_meV_per_atom": 0, "magnetic_order": "none"}, "notes_on_the_results": {"notes": ["Relaxing moves the nearest atom, O, by 0.06 Å outwards. The distances that shorten by 0.4 Å or more, to under 3.6 Å, are 3 H–H from 3.13 to 2.70 Å.", "The crystal's gap in r²SCAN+rVV10 is 5.25 eV, and the vacancy leaves 1.0 empty states in it, about 1.4 eV above the valence band.", "A learned potential (PET-OMat) gave DFT its first guess, and found no other low minimum by pushing the atoms around this vacancy.", "The remaining notes are on the crystal's structure and ground state.", "Learned potentials relaxed some other structures of this formula and put them higher, and DFT didn't calculate them, so one may still be lower."]}, "run_times": {"this_property": ["The learned potential PET-OMat, relaxations of a supercell with a vacancy (119 atoms, 1 defect position): 7.7 min on 16 vCPUs (AMD EPYC).", "r²SCAN+rVV10 relaxation in a fixed cell, 3 runs (9 k-points, 5 steps): from 25 s (119 atoms) to 35 s (119 atoms, spin-polarised) on 16 vCPUs (AMD EPYC), summing to 91 s.", "r²SCAN+rVV10 single point, 3 runs (119 atoms, spin-polarised): from 24 s (16 k-points) to 28 s (9 k-points) on 16 vCPUs (AMD EPYC), summing to 78 s.", "r²SCAN+rVV10 single point, 2 runs (5 atoms): 4 s (6×6×6 k-mesh) and 4 s (384 k-points) on 4 vCPUs (AMD EPYC).", "Together these used 2.8 vCPU-hours.", "Its runs, timed or not, include those on the perfect crystal, but not any shared ones behind its element's energy."]}}